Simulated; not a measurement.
{"material": "I-4 Ni₃P(110) on P6₃/mmc AuSn(0001)", "family": "joints between two conductors", "design": {"substrate": "AuSn", "film": "Ni3P", "fit": 1}, "method": "One abrupt interface between two stoichiometric slabs in vacuum, at 0 K, with the film strained to the substrate. Indices are on the axes of each space group's standard setting. Each crystal was relaxed beforehand in r²SCAN+rVV10 in VASP. The learned potential PET-MAD ranked its faces and endings, and with D3 chose the arrangement, and but for magnetic metals and some other magnets set the film's thinning and inner displacements and each slab's far face, which DFT holds as they are. r²SCAN+rVV10 in our DFT code (PAW, 480 eV, dipole correction) relaxed up to 6 Å on each side of the interface, and the same atoms of each slab alone, for up to three pairs of endings. The values are those of the pair with the highest work of separation less the cost of its two cuts, which is the potential's less what the bare slabs gain in DFT.", "check_against_measurements": {"summary": "The works were compared with published values for 30 pairs. The 6 pairs of solid elements, whose values rest on estimated surface energies, were 0.27 J/m² off (root mean square), but the 24 of a metal on a carbide, nitride or boride, mostly measured as liquid drops and then raised by 28% (the median by which the solid metals' calculated surface energies exceed their liquids' measured surface tensions), were 1.3 J/m² too high on average, and their differences hardly beat predicting none (1.15 against 1.26 J/m²). The work functions of 41 faces, nearly all of elements, were 0.31 eV off, and 0.11 eV too low on average. Works between other compounds, and the distance, are unchecked. About a fifth of the library was added after this comparison: most of its magnets, ordered alloys and semimetals, every crystal of over 24 atoms, and those with Pr, Nd or a noble gas.", "properties": {"work of separation": {"bar": "missed, with an error in a change of 1.18 J/m², against a bar of 0.45 and 1.44 for predicting no change", "least_change_taken_as_resolved": "1.45 J/m²"}, "contact potential": {"bar": "missed, with an error in a change of 0.41 eV, against a bar of 0.30 and 0.82 for predicting no change", "least_change_taken_as_resolved": "0.45 eV"}}}, "warnings": ["Nothing tests how far the two crystals would react in time, or whether this interface could be grown. Other faces, endings or oxygen contents can give very different values."], "caution": "Some of these results are doubtful; see the notes after them.", "substrate": {"formula": "AuSn", "space_group": "P6_3/mmc", "lattice_lengths_A": [4.334, 4.334, 5.586], "face": "(0001)", "cells_in_the_ending": 1, "outer_planes_before_relaxing": "Au, Sn at 1.4 Å, Au at 2.8 Å", "on_the_relaxed_bare_face": "each element's outermost atom lies at a depth of 0.0 Å for Sn and 0.2 Å for Au", "bare_work_function_eV": 4.36}, "film": {"formula": "Ni3P", "space_group": "I-4", "lattice_lengths_A": [8.844, 8.844, 4.317], "face": "(110)", "cells_in_the_ending": 1, "outer_planes_before_relaxing": "Ni₂, NiP at 0.4 Å, P at 1.0 Å, Ni at 1.3 Å", "on_the_relaxed_bare_face": "each element's outermost atom lies at a depth of 0.0 Å for Ni and 0.1 Å for P", "note": "The lattice lengths are the unstrained crystal's, and the bare levels the strained film's.", "bare_work_function_eV": 4.89}, "fit": "3 cells of Ni₃P(110) on 5 of AuSn(0001), with [001] along [11-20], in 81.3 Å² and 146 atoms; the film is strained by +0.4% and +0.0% in the plane and +0.0% along its normal", "values": {"work_of_separation_J_per_m2": 1.82, "shortest_distance_across_A": 2.42, "contact_potential_eV": 0.53}, "standard_errors": {}, "definitions": {"work_of_separation_J_per_m2": "The energy to part the interface into two relaxed slabs, with the film still strained.", "shortest_distance_across_A": "The shortest distance between an atom of the substrate and one of the film.", "contact_potential_eV": "The film's work function less the substrate's, on the bare faces that join."}, "search": ["the learned potential PET-MAD, with D3's dispersion, relaxed 32 placings of 2 pairs of endings, and has a work of separation of 2.13 J/m² for this one", "AuSn ends, before relaxing and in one cell of its face, in Au, Sn at 1.4 Å, Au at 2.8 Å", "Ni₃P ends, before relaxing and in one cell of its face, in Ni₂, NiP at 0.4 Å, P at 1.0 Å, Ni at 1.3 Å"], "other_endings": ["in the same DFT with AuSn ending in Sn, Au at 1.4 Å, Sn at 2.8 Å, which ranks 0.26 J/m² behind: contact potential +0.50 eV and work of separation 1.82 J/m², with a bare work function of 4.39 eV for AuSn and Ni–Sn nearest across (its joined cell's furthest atom, of Au, moved 0.74 Å)"], "bonding": "shortest distance across 2.42 Å (P–Au, the film's atom first); contacts within 1.17 times their covalent radii and 0.7 Å of both atoms' shortest: P–Au 4.9 per nm² at 2.42–2.83 Å, Ni–Au 23.4 per nm² at 2.58–3.03 Å, Ni–Sn 4.9 per nm² at 2.65–2.99 Å", "structure": {"cell_A": [[4.334, 0.0, 0.0], [-2.167, 18.768, 0.0], [0.0, 0.0, 38.4]], "symbols": "Sn Au Sn Au Sn Au Sn Au Sn Au Sn Au Sn Au Sn Au Sn Au Sn Au Sn Au Sn Au Sn Au Sn Au Sn Au Sn Au Sn Au Sn Au Sn Au Sn Au Sn Au Sn Au Sn Au Sn Au Sn Au Ni Ni P Ni P Ni Ni Ni Ni Ni Ni P Ni P Ni Ni Ni Ni P Ni P Ni Ni Ni Ni Ni Ni P Ni P Ni Ni Ni Ni P Ni P Ni Ni Ni Ni Ni Ni P Ni P Ni Ni Ni Ni P Ni P Ni Ni Ni Ni Ni Ni P Ni P Ni Ni Ni Ni P Ni P Ni Ni Ni Ni Ni Ni P Ni P Ni Ni Ni Ni P Ni P Ni Ni Ni Ni Ni Ni P Ni P Ni Ni", "substrate_atoms": 50, "positions_from_the_learned_potential_A": [[2.16, 1.25, 6.77], [4.33, 0.0, 7.96], [-0.0, 2.5, 9.41], [2.16, 18.77, 10.84], [2.17, 1.25, 12.24], [0.0, 0.0, 13.64], [0.07, 2.59, 15.01], [0.06, 0.01, 16.32], [2.35, 1.36, 17.62], [0.4, 0.05, 18.99], [-0.01, 5.0, 6.77], [2.16, 3.75, 7.96], [2.16, 6.26, 9.41], [2.16, 3.75, 10.84], [0.0, 5.0, 12.24], [2.17, 3.75, 13.64], [2.31, 6.15, 14.99], [2.86, 4.12, 16.82], [0.82, 5.22, 18.32], [3.79, 3.05, 19.26], [2.16, 8.76, 6.77], [-0.01, 7.51, 7.96], [-0.0, 10.01, 9.41], [-0.0, 7.51, 10.84], [2.17, 8.76, 12.24], [0.0, 7.51, 13.64], [-0.03, 10.01, 14.97], [0.24, 7.28, 16.42], [2.42, 8.75, 17.49], [0.23, 8.23, 19.08], [-0.01, 12.51, 6.77], [2.16, 11.26, 7.96], [2.16, 13.76, 9.41], [2.16, 11.26, 10.84], [0.0, 12.51, 12.24], [2.17, 11.26, 13.64], [2.05, 13.74, 15.07], [2.05, 11.3, 16.45], [-0.44, 12.6, 18.23], [1.66, 10.84, 19.16], [2.16, 16.27, 6.77], [-0.01, 15.01, 7.96], [-0.0, 17.52, 9.41], [-0.0, 15.01, 10.84], [2.17, 16.27, 12.24], [0.0, 15.01, 13.64], [0.02, 17.47, 14.97], [-0.23, 14.88, 16.54], [1.88, 16.32, 17.65], [-0.3, 15.95, 19.25], [0.61, 8.23, 31.63], [1.6, 10.63, 31.59], [2.77, 8.85, 31.46], [0.52, 12.93, 31.35], [2.7, 12.39, 31.04], [-0.49, 10.56, 30.57], [-0.58, 8.01, 29.57], [1.56, 9.26, 29.51], [1.57, 11.66, 29.21], [-0.6, 12.89, 29.08], [-0.54, 10.26, 28.18], [2.58, 8.38, 27.84], [0.42, 7.98, 27.27], [2.74, 11.95, 27.32], [1.56, 10.14, 26.95], [0.6, 12.56, 26.9], [2.76, 8.37, 25.58], [-0.59, 10.77, 25.59], [0.58, 8.96, 25.19], [2.59, 12.93, 25.22], [0.43, 12.53, 24.64], [1.63, 10.65, 24.32], [1.57, 8.0, 23.42], [-0.63, 9.26, 23.34], [-0.62, 11.61, 22.98], [1.62, 12.88, 22.87], [1.64, 10.2, 21.95], [0.38, 8.36, 21.59], [2.51, 7.89, 20.94], [0.58, 11.96, 21.15], [-0.59, 10.16, 20.78], [2.82, 12.64, 20.69], [2.78, 1.97, 31.63], [3.77, 4.37, 31.59], [0.6, 2.59, 31.46], [2.69, 6.67, 31.35], [0.53, 6.13, 31.04], [1.68, 4.3, 30.57], [1.59, 1.75, 29.57], [3.73, 3.01, 29.51], [-0.6, 5.41, 29.21], [1.56, 6.63, 29.08], [1.63, 4.0, 28.18], [0.41, 2.12, 27.84], [2.59, 1.72, 27.27], [0.58, 5.7, 27.32], [3.73, 3.89, 26.95], [2.77, 6.3, 26.9], [0.6, 2.12, 25.6], [1.56, 4.52, 25.58], [2.74, 2.72, 25.2], [0.39, 6.68, 25.22], [2.56, 6.28, 24.64], [3.77, 4.42, 24.31], [3.73, 1.76, 23.47], [1.53, 3.02, 23.34], [1.5, 5.38, 22.98], [-0.62, 6.67, 22.84], [3.78, 3.99, 21.92], [2.57, 2.13, 21.6], [0.42, 1.64, 21.16], [2.67, 5.7, 21.12], [1.56, 3.89, 20.72], [0.51, 6.2, 20.73], [-1.55, 14.48, 31.63], [-0.56, 16.89, 31.59], [0.6, 15.11, 31.46], [0.52, 0.41, 31.35], [0.53, 18.64, 31.04], [1.68, 16.81, 30.57], [1.59, 14.26, 29.57], [-0.61, 15.52, 29.51], [-0.6, 17.92, 29.21], [3.73, 0.37, 29.08], [1.63, 16.51, 28.18], [0.41, 14.63, 27.84], [2.59, 14.23, 27.27], [0.58, 18.21, 27.32], [-0.6, 16.4, 26.95], [0.6, 0.04, 26.9], [0.61, 14.63, 25.58], [1.58, 17.0, 25.59], [-1.57, 15.21, 25.18], [2.58, 0.4, 25.25], [0.41, 0.02, 24.69], [-0.55, 16.91, 24.3], [-0.55, 14.25, 23.42], [1.6, 15.49, 23.29], [1.51, 17.88, 23.06], [1.59, 0.42, 22.96], [-0.4, 16.46, 21.91], [-1.66, 14.64, 21.53], [0.52, 14.14, 21.02], [-1.59, 18.19, 21.31], [1.75, 16.41, 20.67], [2.71, 0.06, 20.8]], "relaxed_positions_A": [[2.16, 1.25, 6.77], [4.33, 0.0, 7.96], [-0.0, 2.5, 9.41], [2.16, 18.77, 10.84], [2.17, 1.25, 12.24], [0.0, 0.0, 13.64], [0.13, 2.61, 15.1], [0.08, 0.01, 16.32], [2.38, 1.35, 17.7], [0.34, 0.09, 18.98], [-0.01, 5.0, 6.77], [2.16, 3.75, 7.96], [2.16, 6.26, 9.41], [2.16, 3.75, 10.84], [0.0, 5.0, 12.24], [2.17, 3.75, 13.64], [2.33, 6.15, 15.07], [2.77, 4.06, 16.81], [0.77, 5.29, 18.24], [3.78, 3.17, 19.28], [2.16, 8.76, 6.77], [-0.01, 7.51, 7.96], [-0.0, 10.01, 9.41], [-0.0, 7.51, 10.84], [2.17, 8.76, 12.24], [0.0, 7.51, 13.64], [-0.13, 10.05, 15.03], [0.25, 7.36, 16.37], [2.42, 8.82, 17.39], [0.2, 8.19, 19.04], [-0.01, 12.51, 6.77], [2.16, 11.26, 7.96], [2.16, 13.76, 9.41], [2.16, 11.26, 10.84], [0.0, 12.51, 12.24], [2.17, 11.26, 13.64], [2.03, 13.79, 15.09], [1.72, 11.47, 16.54], [-0.49, 12.57, 18.11], [1.77, 10.69, 19.22], [2.16, 16.27, 6.77], [-0.01, 15.01, 7.96], [-0.0, 17.52, 9.41], [-0.0, 15.01, 10.84], [2.17, 16.27, 12.24], [0.0, 15.01, 13.64], [0.04, 17.49, 15.02], [-0.24, 14.96, 16.5], [1.87, 16.35, 17.71], [-0.32, 15.74, 19.23], [0.62, 8.23, 31.64], [1.61, 10.63, 31.6], [2.78, 8.85, 31.47], [0.53, 12.93, 31.37], [2.71, 12.39, 31.06], [-0.48, 10.56, 30.58], [-0.57, 8.01, 29.58], [1.57, 9.27, 29.52], [1.58, 11.66, 29.22], [-0.6, 12.89, 29.1], [-0.53, 10.26, 28.19], [2.59, 8.38, 27.86], [0.43, 7.98, 27.29], [2.75, 11.96, 27.33], [1.57, 10.14, 26.97], [0.61, 12.56, 26.92], [2.77, 8.38, 25.6], [-0.57, 10.77, 25.59], [0.59, 8.96, 25.19], [2.61, 12.93, 25.23], [0.46, 12.52, 24.64], [1.66, 10.64, 24.32], [1.6, 8.0, 23.43], [-0.6, 9.25, 23.32], [-0.56, 11.6, 22.97], [1.67, 12.85, 22.87], [1.68, 10.18, 21.95], [0.42, 8.32, 21.58], [2.54, 7.87, 20.93], [0.63, 11.94, 21.12], [-0.53, 10.12, 20.79], [2.85, 12.61, 20.67], [2.79, 1.97, 31.64], [3.78, 4.38, 31.6], [0.61, 2.6, 31.47], [2.7, 6.67, 31.37], [0.54, 6.13, 31.06], [1.69, 4.3, 30.58], [1.59, 1.75, 29.58], [3.74, 3.01, 29.52], [-0.59, 5.41, 29.22], [1.57, 6.63, 29.1], [1.63, 4.0, 28.19], [0.42, 2.12, 27.86], [2.6, 1.72, 27.29], [0.59, 5.7, 27.33], [3.74, 3.89, 26.97], [2.78, 6.3, 26.92], [0.61, 2.13, 25.61], [1.57, 4.53, 25.59], [2.75, 2.71, 25.21], [0.41, 6.68, 25.22], [2.59, 6.28, 24.65], [3.79, 4.4, 24.32], [3.74, 1.76, 23.47], [1.54, 3.01, 23.34], [1.51, 5.37, 23.0], [-0.6, 6.65, 22.84], [3.78, 3.97, 21.94], [2.55, 2.1, 21.6], [0.38, 1.61, 21.13], [2.66, 5.68, 21.13], [1.56, 3.86, 20.75], [0.5, 6.19, 20.72], [-1.55, 14.48, 31.64], [-0.56, 16.89, 31.6], [0.61, 15.11, 31.47], [0.53, 0.42, 31.37], [0.54, 18.65, 31.06], [1.69, 16.81, 30.58], [1.59, 14.26, 29.58], [-0.6, 15.52, 29.52], [-0.59, 17.92, 29.22], [3.74, 0.38, 29.1], [1.63, 16.51, 28.19], [0.42, 14.63, 27.86], [2.6, 14.23, 27.29], [0.59, 18.21, 27.33], [-0.6, 16.4, 26.97], [0.61, 0.04, 26.92], [0.62, 14.63, 25.6], [1.59, 17.01, 25.59], [-1.56, 15.21, 25.18], [2.58, 0.41, 25.26], [0.43, 0.01, 24.69], [-0.53, 16.9, 24.29], [-0.52, 14.24, 23.43], [1.62, 15.49, 23.28], [1.5, 17.88, 23.05], [1.59, 0.4, 22.93], [-0.39, 16.44, 21.88], [-1.63, 14.61, 21.54], [0.56, 14.1, 21.07], [-1.62, 18.16, 21.28], [1.75, 16.36, 20.65], [2.66, 0.01, 20.77]], "largest_force_eV_per_A": 0.034}, "notes_on_the_results": {"warnings": ["The joined cell has rearranged, moving an atom of Au in AuSn by 1.7 Å, and another search could end elsewhere.", "Alone, the slab of AuSn has rearranged, moving an atom of Au by 2.9 Å. Its bare levels are that slab's, and the work is measured against it."]}, "run_times": ["structure search with the learned potential PET-MAD and D3 (146 atoms): 288 s on 16 vCPUs (AMD EPYC).", "r²SCAN+rVV10 relaxation of a slab in our DFT code, 5 runs (50 to 146 atoms): 113 to 1,569 s each on 16 vCPUs (Intel Xeon).", "r²SCAN+rVV10 single point of a slab in our DFT code, 5 runs (50 to 146 atoms): 97 to 1,205 s each on 16 vCPUs (AMD EPYC, Intel Xeon)."]}